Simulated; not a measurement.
{"formula": "Ba6RhS", "space_group": "R-3", "property": "orbital make-up of the electronic states", "method": {"name": "r²SCAN, with Löwdin's projections of the states", "program": "our DFT code", "known_error": "In our tests on 61 crystals, our DFT code and VASP agreed within 0.05 eV on a centre and 1 point on a share nine times in ten, but another choice of orbitals often changes a share by 10 to 60% of itself, and typically moves a centre by 0.1 eV, or by 0.3 for an early metal's d and 0.7 for a metal's p."}, "notes": ["Our DFT code projects the states on free atoms' orbitals, made orthogonal by Löwdin's method, and our own script averages over energy, so counts and shares are approximate.", "The remaining notes are on the crystal's structure and ground state.", "r²SCAN can give a metal moments that are too large, or that the real one lacks, and can choose the wrong order."], "values": {"filled_shells": null, "shares_at_the_fermi_level_percent": null}, "structure": {"cell": {"a": 7.816, "c": 22.491}, "sites": [["Ba", "18f", 0.0042, 0.352, 0.7473], ["Rh", "3a", 0, 0, 0], ["S", "3b", 0, 0, 0.5]], "relaxed_in": "r²SCAN", "starting_structure": "a calculated one from the Alexandria database"}, "ground_state": {"method": "r²SCAN", "program": "our DFT code", "energy_above_hull_meV_per_atom": 90, "magnetic_order": "ferromagnetic"}, "notes_on_the_results": {"notes": ["A run for this analysis departs from the ground state's: a moment differs by 0.80 μB. So one of the two isn't converged, or they are in different states. For that reason its figures, which follow, don't count as the crystal's values. Filled states per atom, of the shells that this analysis covers, with their centre, and in brackets their mean energies around the 10% and the 90% mark: Ba 5p, 6.0 electrons at −14.43 eV (−14.67 to −14.27); Rh 4d, 9.1 electrons at −1.80 eV (−1.94 to −1.62); S 3p, 5.5 electrons at −3.62 eV (−3.69 to −2.97). Energies are from the Fermi level, and states are counted down to −12 eV, or −17 for Ba 5p and S 3p. A shell may have gaps between its marks, and a little weight in a distant band can pull either one far out.", "A run for this analysis departs from the ground state's: a moment differs by 0.80 μB. So one of the two isn't converged, or they are in different states. For that reason its figures, which follow, don't count as the crystal's values. States at the Fermi level, per eV and per atom of each element: Ba 5d 0.706, Rh 4d 0.080 and S 3p 0.093. So the states there are 75% Ba 5d, 1% Rh 4d, 2% S 3p and 21% in other orbitals. The d shell of Ba is wide enough to take in part of its neighbours' states, so its share can be too high. All the states, of both spins, per eV and atom: 0.701 at the Fermi level. Below it they average 0.817 over 0.3 eV and 0.584 over 1.5 eV, and above it 1.113 and 1.297. Within 1.5 eV of the Fermi level, and averaged over about 0.1 eV, that density is highest (1.78) at +1.30 eV. It is lowest (0.016) at −1.35 eV."]}, "run_times": {"this_property": ["Our DFT code, r²SCAN single point with density of states, 8 runs (8 atoms, 10×10×10 k-mesh for the density of states, spin-polarised): from 2.8 min (6×6×6 k-mesh) to 5.5 min (9×9×9 k-mesh) on 16 vCPUs (Intel Xeon), summing to 29 min.", "Of these, the runs added for the analysis of the shells (methods run: r²SCAN) used 3.6 vCPU-hours.", "Of these, the runs added for the analysis of the Fermi level (methods run: r²SCAN) used 4.1 vCPU-hours.", "A calculation may also rest on runs that weren't added for it."]}}